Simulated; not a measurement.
{"film": "amorphous In₂O₃", "defect": "an oxygen vacancy", "method": "Plane-wave PAW DFT in VASP 6.6.1, with the potentials In_d, Ga_d_GW, Zn, O and H, at 450 eV, in a periodic amorphous cell of about 72 metal atoms, made self-consistent at the one k-point (¼, ¼, ¼). Each run begins with a rough one in PBEsol, which in a charged cell gives a BRMIX warning, as it starts from neutral atoms. Every run is a single point at a structure that r²SCAN relaxed in our DFT code, in a cell that a learned potential had quenched. A defect's structure is a minimum from a search about one site. It needn't be the lowest there, nor its charge the stable one. The cell has one defect for about 100 O, and a uniform background cancels any charge. Its O are matched to the perfect film's by the least movement, which also names any vacant site, and a distance from the defect is from the nearest of that site and its H. The O K edge is the absorption of X-rays by one O's 1s electron, in the dipole approximation, as the mean of three polarisations. The cell is made self-consistent, without spin, with a whole 1s electron or half of one taken from that O and from the cell, in the meta-GGA r²SCAN or LAK. With that density held, the empty levels are found at four special k-points. A line's energy is its level, plus the cost in total energy of the whole hole in the same functional, plus one constant for each method, which puts crystalline ZnO's highest peak at 537.6 eV, the median of seven published spectra, which span 1.1 eV. Lines are Gaussians, 1 eV wide at half height, and there are no vibrations or excitations of a second electron. Everything is for 528 to 548 eV. The edge is where the cross-section first reaches 0.25 Mb, the mean energy is weighted by it, and a peak is a maximum that stands out by 3% of the highest. An initial-state shift is the depth of r²SCAN's 1s level with no hole, less the mean in the perfect cell. For that, the levels of the half of the atoms that lie furthest from the defect are aligned with the perfect cell's. The O is the hydroxyl's, or at a vacancy the one within 4 Å whose level the vacancy changes most, up or down. It's compared with the O at the same site of the perfect film. A film's spectrum would be the mean over all its O. In, Ga and Zn count as bonded to O within 2.65, 2.35 and 2.5 Å, and to H within 2.45, 2.2 and 2.25, and H to O within 1.3.", "film's_making": "The film is modelled by 7 cubic, periodic and stoichiometric cells of 180 atoms, with no surface and no hydrogen of their own. A learned potential cooled each from a melt, at 30 K/ps from 1,900 to 700 K, at no pressure. Most compositions were cooled more slowly, but those like this one then tend to crystallise. 5 more of this film's cells were dropped for beginning to crystallise. r²SCAN relaxed the cells to zero pressure, though a cube keeps a shear stress of about 1 GPa, and aged them: it put a vacancy (neutral, and +2) or a proton at each O, or a hydride beside each metal atom, relaxed, undid that and relaxed again, and kept any form that was over 0.04 eV lower with no O–O or metal–metal bond. A wider search can still find lower ones. A sputtered or ALD film isn't made so, and its structure may differ.", "known_errors": "At three sites in r²SCAN with a whole hole, a 3×3×3 mesh in place of the four k-points changed the cross-section by 1% on average, and moved the edge and peaks by at most 0.1 eV, though a faint peak can come or go. No larger cell was tried, and no second code has repeated a spectrum.", "lab_check": "Six measured peaks of crystalline β-Ga₂O₃, In₂O₃ and Mg(OH)₂ were compared with our nearest ones. On the scale that we had fixed beforehand, from the highest peaks of ZnO and MgO, r²SCAN's with a whole hole were 1.0 eV off on average, or 30% of the peaks' spacing, which misses our bar of 15%. That matched different peaks of MgO, so after seeing the spectra we set the scale here on ZnO alone. On it the miss is 0.5 eV (15%) with a whole hole in either functional, which is no fresh test. Half a hole does as well on the oxides, but gives no separate first peak in the hydroxide. The heights weren't checked, and we found no measured spectrum of a film like these or of a defect.", "series": "O K edges: oxygen vacancies in amorphous In₂O₃", "cell": {"name": "cell 4, site 116", "atoms_with_no_defect": "In72 O108", "side_Å": 13.44, "film's_density_g/cm³": 6.77}, "charge": "0", "metals_about_the_vacant_site_in_the_perfect_film": "In4", "atoms_within_4_Å_of_the_defect_or_described_below,_by_their_numbers_in_this_cell,_xyz_in_Å": "the vacant site: 0.00 0.00 0.00; In 39: -0.64 0.01 -1.48; In 54: -1.29 -0.06 1.31; In 51: 1.98 -0.98 0.31; O 77: 2.23 1.04 -0.24; In 49: 0.89 2.26 0.74; O 130: 0.67 -1.48 1.96; O 102: -2.17 -1.98 0.68; O 132: 0.77 0.53 -2.89; O 93: -0.25 2.87 -0.96; O 109: 0.65 -3.00 -0.27; O 125: -0.79 2.16 2.04; O 116: -3.03 0.56 0.26; O 159: 1.63 1.28 2.55; O 173: -1.48 -1.88 -2.48; O 97: -1.94 0.89 -2.83; In 19: -1.40 -3.20 -0.83; O 101: 2.84 -1.82 -1.32; O 129: -2.12 -0.72 3.08; In 52: 1.14 -0.50 3.72", "about_this_form": ["In r²SCAN this form's highest filled level lies 0.3 to 0.7 eV under the conduction edge. "], "O": "atom 102", "is": "the most changed O within 4 Å", "neighbours_(and_how_many_O_each_metal_has)": "In at 2.09 Å (6 O), In at 2.14 Å (5 O), In at 2.17 Å (6 O), In at 2.20 Å (5 O)", "from_the_defect_Å": 3.01, "in_the_perfect_film": "In at 2.12 Å (5 O), In at 2.13 Å (5 O), In at 2.19 Å (6 O), In at 2.26 Å (6 O)", "moved_from_there_Å": 0.56, "initial-state_shift_in_r²SCAN_eV": -0.16, "of_which_the_change_from_the_perfect_film_eV": -0.65, "absorption_in_the_perfect_film": {"cross-section_in_Mb_at_every_0.5_eV_from_528_eV": {"r²SCAN, whole hole": "0.00 0.00 0.00 0.00 0.00 0.02 0.07 0.16 0.33 0.62 0.94 1.09 1.02 0.85 0.64 0.52 0.56 0.66 0.75 0.81 0.86 0.86 0.76 0.64 0.57 0.50 0.44 0.36 0.31 0.30 0.29 0.28 0.27 0.26 0.26 0.30 0.33 0.31 0.29 0.31 0.34", "r²SCAN, half a hole": "0.00 0.00 0.00 0.00 0.02 0.05 0.11 0.22 0.38 0.64 0.88 1.03 1.10 0.96 0.69 0.66 0.75 0.79 0.81 0.90 1.02 1.06 0.98 0.88 0.76 0.68 0.58 0.46 0.42 0.40 0.35 0.33 0.31 0.30 0.33 0.36 0.34 0.32 0.32 0.35 0.41", "LAK, whole hole": "0.00 0.00 0.00 0.00 0.01 0.03 0.08 0.16 0.32 0.61 0.93 1.06 1.00 0.84 0.64 0.52 0.55 0.66 0.73 0.77 0.82 0.81 0.71 0.59 0.54 0.49 0.43 0.36 0.30 0.29 0.30 0.28 0.27 0.26 0.26 0.30 0.33 0.31 0.29 0.30 0.34"}, "peaks_in_eV_(and_Mb)": {"r²SCAN, whole hole": "533.5 (1.09), 538.2 (0.87), 546.0 (0.33)", "r²SCAN, half a hole": "534.0 (1.10), 538.4 (1.06), 545.6 (0.36)", "LAK, whole hole": "533.5 (1.06), 538.2 (0.83), 546.0 (0.33)"}, "edge_eV": {"r²SCAN, whole hole": 531.82, "r²SCAN, half a hole": 531.62, "LAK, whole hole": 531.82}, "mean_energy_eV": {"r²SCAN, whole hole": 538.14, "r²SCAN, half a hole": 538.29, "LAK, whole hole": 538.14}}, "absorption_with_the_defect": {"cross-section_in_Mb_at_every_0.5_eV_from_528_eV": {"r²SCAN, whole hole": "0.00 0.00 0.00 0.01 0.03 0.07 0.14 0.24 0.33 0.47 0.68 0.79 0.77 0.64 0.54 0.54 0.60 0.64 0.68 0.78 0.89 0.94 0.88 0.79 0.73 0.71 0.65 0.54 0.41 0.36 0.34 0.32 0.34 0.32 0.30 0.33 0.32 0.30 0.30 0.29 0.29", "r²SCAN, half a hole": "0.00 0.00 0.01 0.04 0.07 0.13 0.21 0.28 0.36 0.53 0.71 0.83 0.78 0.64 0.59 0.62 0.64 0.64 0.71 0.83 1.00 1.09 1.03 0.95 0.95 0.97 0.87 0.68 0.55 0.47 0.42 0.43 0.41 0.38 0.40 0.39 0.36 0.35 0.33 0.32 0.34", "LAK, whole hole": "0.00 0.00 0.00 0.01 0.03 0.07 0.15 0.25 0.32 0.45 0.64 0.74 0.73 0.63 0.54 0.54 0.58 0.61 0.64 0.76 0.88 0.92 0.84 0.74 0.68 0.67 0.64 0.54 0.42 0.36 0.34 0.32 0.33 0.32 0.30 0.33 0.32 0.30 0.29 0.29 0.30"}, "peaks_in_eV_(and_Mb)": {"r²SCAN, whole hole": "533.6 (0.79), 538.5 (0.94), 545.7 (0.33)", "r²SCAN, half a hole": "533.6 (0.83), 538.5 (1.09)", "LAK, whole hole": "533.7 (0.74), 538.4 (0.92), 545.6 (0.33)"}, "edge_eV": {"r²SCAN, whole hole": 531.53, "r²SCAN, half a hole": 531.25, "LAK, whole hole": 531.53}, "mean_energy_eV": {"r²SCAN, whole hole": 538.59, "r²SCAN, half a hole": 538.75, "LAK, whole hole": 538.62}}, "change_from_the_perfect_film_eV": {"edge": {"r²SCAN, whole hole": -0.28, "r²SCAN, half a hole": -0.37, "LAK, whole hole": -0.29}, "mean energy": {"r²SCAN, whole hole": 0.45, "r²SCAN, half a hole": 0.46, "LAK, whole hole": 0.48}}, "run_times": ["r²SCAN ground state, with core levels and field gradients, in VASP, 2 runs (179 to 180 atoms): 721 to 764 s each on 16 vCPUs (AMD EPYC).", "r²SCAN single point with a core hole, and its absorption at that density, in VASP, 2 runs (179 to 180 atoms): 2,244 to 3,076 s each on 16 vCPUs (AMD EPYC, Intel Xeon).", "r²SCAN single point with half a core hole, and its absorption at that density, in VASP, 2 runs (179 to 180 atoms): 1,534 to 1,695 s each on 16 vCPUs (Intel Xeon).", "LAK single point with a core hole, and its absorption at that density, in VASP, 2 runs (179 to 180 atoms): 1,592 to 2,156 s each on 16 vCPUs (AMD EPYC, Intel Xeon).", "LAK ground state, with core levels and field gradients, in VASP, 2 runs (179 to 180 atoms): 908 to 1,093 s each on 16 vCPUs (AMD EPYC)."]}